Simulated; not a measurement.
{"series": "cyclo[C(CH(CH3)2)CH2CH2CH(CH3)CHCH]* → cyclo[C(CH(CH3)2)CH2CH2C(CH3)CHCH]* + H*, on the clean faces of conductors", "what_changes": "the face", "about": "These values are gathered from the members' own records, and the series may have further members that aren't given here. A pair of members is compared in the methods that have both. The methods disagree on it if two put it in opposite orders, each by more than any stated margin, and it's otherwise too close to tell if one is within that margin. Signs are counted likewise. A percentage is null where the mean size is within the margin. Agreement between methods doesn't show that they're right.", "quantities": [{"quantity": "the reaction's energy, in eV", "methods_and_checks": ["Plane-wave PAW DFT. rev-vdW-DF2 made the structures and vibrations, from starts that learned potentials proposed, and r²SCAN+rVV10, optB88-vdW and RPBE are single points on those structures. optB88-vdW is close kin to rev-vdW-DF2, so their agreement shows little, and RPBE has no dispersion, so it binds large fragments too weakly. A star marks what is adsorbed. Each fragment is alone in its cell on a clean face, where a film that grows is crowded and rough. Energies are electronic, with no zero-point energy unless they say so. Against 9 binding energies of H, O and small molecules on Ru, Rh and Ir, derived from measurements, the mean absolute error was 0.33 eV (29% of the mean size) in rev-vdW-DF2, 0.49 (43%) in r²SCAN+rVV10, 0.33 (29%) in optB88-vdW and 0.29 (25%) in RPBE. In rev-vdW-DF2, all of them were too strong. RPBE's error is mostly that of NH₃ and two alkanes, which it binds too weakly or not at all. In rev-vdW-DF2, 7 differences between them of over 0.2 eV (0.61 on average) were 25% off, and 100% had the right sign. So rev-vdW-DF2 missed our pass mark (0.2 eV and 25%, with differences under 50% off and 85% right in sign). Trends between faces are barely tested. No measured case had a halogen, a precursor or a large ligand, or was on Mo or a compound."], "members": [{"member": "Ru(0001)", "rev-vdW-DF2": -0.14, "r²SCAN+rVV10": -0.2, "optB88-vdW": -0.04, "RPBE": 0.0}, {"member": "Ru(10-11)", "rev-vdW-DF2": -0.56, "r²SCAN+rVV10": -0.63, "optB88-vdW": -0.49, "RPBE": -0.32}, {"member": "Ru(10-15)", "rev-vdW-DF2": -0.49, "r²SCAN+rVV10": -0.59, "optB88-vdW": -0.39, "RPBE": -0.3}], "agreement": {"margin": 0.05, "all methods but RPBE": {"on_each_member's_sign": {"agree": 2, "disagree": 0, "too_close_to_tell": 1}, "on_each_pair's_order": {"agree": 2, "disagree": 0, "too_close_to_tell": 1}}, "all methods": {"on_each_member's_sign": {"agree": 2, "disagree": 0, "too_close_to_tell": 1}, "on_each_pair's_order": {"agree": 2, "disagree": 0, "too_close_to_tell": 1}}, "r²SCAN+rVV10 against rev-vdW-DF2": {"on_each_member's_sign": {"agree": 3, "disagree": 0}, "on_each_pair's_order": {"agree": 2, "disagree": 0, "too_close_to_tell": 1}, "mean_difference": -0.0767, "mean_absolute_difference_as_percent_of_the_mean_size": 19.3, "mean_absolute_difference_in_changes_between_members_as_percent_of_their_mean_size": 9.5}, "optB88-vdW against rev-vdW-DF2": {"on_each_member's_sign": {"agree": 2, "disagree": 0, "too_close_to_tell": 1}, "on_each_pair's_order": {"agree": 3, "disagree": 0}, "mean_difference": 0.09, "mean_absolute_difference_as_percent_of_the_mean_size": 22.7, "mean_absolute_difference_in_changes_between_members_as_percent_of_their_mean_size": 7.1}, "RPBE against rev-vdW-DF2": {"on_each_member's_sign": {"agree": 2, "disagree": 0, "too_close_to_tell": 1}, "on_each_pair's_order": {"agree": 2, "disagree": 0, "too_close_to_tell": 1}, "mean_difference": 0.19, "mean_absolute_difference_as_percent_of_the_mean_size": 47.9, "mean_absolute_difference_in_changes_between_members_as_percent_of_their_mean_size": 23.8}}}, {"quantity": "the barrier, as the rise from the reactants to the highest of them, the top and the products, in eV", "methods_and_checks": ["Plane-wave PAW DFT. rev-vdW-DF2 made the structures and vibrations, from starts that learned potentials proposed, and r²SCAN+rVV10, optB88-vdW and RPBE are single points on those structures. optB88-vdW is close kin to rev-vdW-DF2, so their agreement shows little, and RPBE has no dispersion, so it binds large fragments too weakly. A star marks what is adsorbed. Each fragment is alone in its cell on a clean face, where a film that grows is crowded and rough. Energies are electronic, with no zero-point energy unless they say so. Against 15 barriers of small molecules on Ru, Rh, Ir and NiAl, derived from measurements (three are those of functionals that match molecular beams, one of them RPBE), the mean absolute error was 0.41 eV (46% of the mean size) in rev-vdW-DF2, 0.50 (55%) in r²SCAN+rVV10, 0.35 (39%) in optB88-vdW and 0.16 (18%) in RPBE. On average rev-vdW-DF2 put the 7 from the gas 0.56 eV (77%) too low, the 5 splittings on the surface 0.29 eV (31%) too low and the 3 recombinations 0.28 eV (22%) too high. In rev-vdW-DF2, 29 differences between them of over 0.2 eV (0.87 on average) were 58% off, and 86% had the right sign. So rev-vdW-DF2 missed our pass mark (0.2 eV and 25%, with differences under 50% off and 85% right in sign). RPBE met it. Trends between faces are barely tested. No measured case had a halogen, a precursor or a large ligand, or was on Mo or a silicide."], "members": [{"member": "Ru(0001)", "rev-vdW-DF2": 0.62, "r²SCAN+rVV10": 0.64, "optB88-vdW": 0.68, "RPBE": 0.59}, {"member": "Ru(10-11)", "rev-vdW-DF2": 0.14, "r²SCAN+rVV10": 0.15, "optB88-vdW": 0.17, "RPBE": 0.19}, {"member": "Ru(10-15)", "rev-vdW-DF2": 0.26, "r²SCAN+rVV10": 0.28, "optB88-vdW": 0.32, "RPBE": 0.32}], "agreement": {"margin": 0.05, "all methods but RPBE": {"on_each_member's_sign": {"agree": 3, "disagree": 0}, "on_each_pair's_order": {"agree": 3, "disagree": 0}}, "all methods": {"on_each_member's_sign": {"agree": 3, "disagree": 0}, "on_each_pair's_order": {"agree": 3, "disagree": 0}}, "r²SCAN+rVV10 against rev-vdW-DF2": {"on_each_member's_sign": {"agree": 3, "disagree": 0}, "on_each_pair's_order": {"agree": 3, "disagree": 0}, "mean_difference": 0.0167, "mean_absolute_difference_as_percent_of_the_mean_size": 4.9, "mean_absolute_difference_in_changes_between_members_as_percent_of_their_mean_size": 2.1}, "optB88-vdW against rev-vdW-DF2": {"on_each_member's_sign": {"agree": 3, "disagree": 0}, "on_each_pair's_order": {"agree": 3, "disagree": 0}, "mean_difference": 0.05, "mean_absolute_difference_as_percent_of_the_mean_size": 14.7, "mean_absolute_difference_in_changes_between_members_as_percent_of_their_mean_size": 6.3}, "RPBE against rev-vdW-DF2": {"on_each_member's_sign": {"agree": 3, "disagree": 0}, "on_each_pair's_order": {"agree": 3, "disagree": 0}, "mean_difference": 0.0267, "mean_absolute_difference_as_percent_of_the_mean_size": 13.7, "mean_absolute_difference_in_changes_between_members_as_percent_of_their_mean_size": 18.8}}}]}